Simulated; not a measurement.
{"formula": "Y2Rh2In", "space_group": "Immm", "property": "surface energy and work function", "of": {"face": "(0 1 1)", "termination": "half a plane of In, with Rh at 1.31 Å beneath it as cut"}, "method": {"name": "r²SCAN on a slab", "program": "dft", "known_error": "In our r²SCAN tests, work functions were 0.2 eV too low on average and up to 0.7 (37 faces of 16 crystals), and five elements' mean surface energies within 21% of measurement; compounds' are untested."}, "notes": ["The surface stress is rough: in our test on one face of a metal, it went from 0.8 to 1.9 N/m with the mesh and the thickness.", "The cut leaves half of one plane on each side, and a face that ends in a whole plane can have very different values.", "The cut breaks 18.0 Y–In (3.27 to 3.39 Å), 9.0 Rh–In (2.73 Å) and 9.0 Y–Rh (2.91 Å) bonds per nm², for the two new faces together.", "The slab is bare and stoichiometric. A learned potential (PET-OMat) chose its cut and starting positions, from which r²SCAN relaxed it. A reconstruction may have been missed, and no other thickness was tried."], "caution": "The crystal's structure or ground state is in some doubt; see the notes after the results.", "structure": {"cell": {"a": 4.394, "b": 5.887, "c": 8.218}, "sites": [["Y", "4i", 0, 0, 0.2953], ["Rh", "4g", 0, 0.2739, 0], ["In", "2b", 0, 0.5, 0.5]], "relaxed_in": "r²SCAN", "starting_structure": "a calculated one from the Alexandria database", "slab": {"atoms": 30, "thickness_A": 14.4, "surface_cell": {"a": 5.51, "b": 8.31, "gamma": 76.0}}}, "values": {"surface_energy_J_per_m2": 1.39, "work_function_eV": 3.86, "tensile_surface_stress_averaged_over_directions_N_per_m": 1.4, "outer_atoms_move_out_from_slab_middle_A": {"In": 0.02}}, "ground_state": {"method": "r²SCAN", "program": "dft", "energy_above_hull_meV_per_atom": 9, "magnetic_order": "none"}, "notes_on_the_results": {"notes": ["Another cut of this face gives 1.34 J/m².", "The remaining notes are on the crystal's structure and ground state.", "Learned potentials relaxed some other structures of this formula and put them higher, and DFT didn't calculate them, so one may still be lower."]}, "run_times": {"this_property": ["The learned potential PET-OMat, first guess at the structure, which DFT may not use (5 atoms): 8 s on 4 vCPUs (AMD EPYC).", "The learned potential PET-OMat, screening and relaxations of candidate slabs, 3 runs (at most 112 atoms): from 30 s (1 face) to 2.4 min (12 faces) on 16 vCPUs (AMD EPYC), summing to 3.4 min.", "r²SCAN relaxation in a fixed cell, 4 runs (cell with vacuum): from 17 s (15 atoms, 81 k-points, 4 steps) to 63 s (30 atoms, 35 k-points, 6 steps) on 16 vCPUs (AMD EPYC), summing to 2.7 min.", "r²SCAN single point, 6 runs: from 22 s (15 atoms, 169 k-points, cell with vacuum) to 64 s (30 atoms, 70 k-points, cell with vacuum) on 16 vCPUs, summing to 4.0 min.", "r²SCAN single point, 2 runs (5 atoms): 48 s (2,000 k-points) and 58 s (2,080 k-points) on 4 vCPUs (AMD EPYC).", "Together these used 2.8 vCPU-hours.", "These runs were for 4 cuts of its faces together."]}}